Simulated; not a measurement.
{"formula": "LuVO4", "space_group": "I4_1/amd", "property": "the optical frequencies, with the atoms that move in each", "method": {"name": "lattice dynamics at Γ, starting from the crystal as relaxed in vdW-DF-cx", "program": "VASP 6.6.1", "run_in": "vdW-DF-cx", "as_run": ["VASP calculated the vibrations at Γ from displacements in vdW-DF-cx, for the relaxed crystal."], "in_general": "The harmonic frequencies at the zone centre of the primitive cell are calculated in the ground state's own method and magnetic order, for a metal or an insulator. They leave out the longitudinal shift, anharmonicity and the rest of the zone, so they can't show that a crystal is stable. Against 15 or more crystals' measurements, r²SCAN's and HSE06's highest frequency was typically 2 or 3% off, more if soft. Our DFT code gives the force constants, or VASP the forces on displaced atoms, from which our own scripts take them. The scripts impose the crystal's symmetry and the acoustic sum rule, and find the modes."}, "notes": ["VASP calculated the vibrations at Γ from displacements in vdW-DF-cx, for the relaxed crystal."], "values": {"lowest_optical_vibration_at_Γ_in_cm⁻¹": 85, "highest_vibration_at_Γ_without_the_longitudinal_shift_in_cm⁻¹": 904}, "structure": {"origin_choice": 2, "cell": {"a": 7.022, "c": 6.203}, "sites": [["Lu", "4a", 0, 0.75, 0.125], ["V", "4b", 0, 0.25, 0.375], ["O", "16h", 0, 0.0625, 0.1991]], "relaxed_in": "vdW-DF-cx", "starting_structure": "a measured one from the Crystallography Open Database"}, "notes_on_the_results": {"notes": ["Optical vibrations at Γ in cm⁻¹, each with the element that has the largest share of its kinetic energy: 85 (100% O), 105 (×2, 84% Lu), 113 (97% Lu), 154 (×2, 86% O), 179 (×2, 38% O), 179 (100% O), 188 (50% O), 237 (×2, 92% O), 250 (×2, 49% O), 256 (100% O), 264 (51% O), 304 (×2, 79% O), 344 (100% O), 370 (100% O), 382 (×2, 88% O), 438 (64% O), 442 (100% O), 479 (78% O), 791 (×2, 69% O), 820 (64% O), 833 (70% O), 846 (×2, 72% O), 885 (100% O), 904 (100% O). In a polar crystal these are the transverse frequencies.", "Each element's frequency in cm⁻¹, if one of its atoms moved in every primitive cell, all in step, with the other atoms held, as a root mean square over sites and directions: Lu 131, V 506 and O 498. The root mean square of all the frequencies at Γ, with the three acoustic ones as zero, is 459 cm⁻¹."]}, "run_times": {"this_calculation": ["VASP, vdW-DF-cx forces in one displaced cell for Γ phonons, 8 runs (12 atoms, 5×5×5 k-mesh): 2.2 to 5.6 min each on 16 vCPUs (AMD EPYC), summing to 29 min."]}}